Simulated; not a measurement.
{"formula": "CsGaS3", "space_group": "P2_1/c", "property": "Bader charges", "method": {"name": "r²SCAN+rVV10, with Bader's analysis of the density", "program": "our DFT code", "known_error": "In our tests on over 100 crystals, our DFT code's and VASP's mean charges of an element differed by 0.01 e in the median, and by about 0.3 e at most, in perchlorates, where our DFT code's match a calculation with all the electrons."}, "notes": ["Sites are numbered by element in the order of the structure's list, and are given only where an element's atoms differ by 0.05 e or more.", "A Bader charge is not an oxidation state: in a salt it's usually smaller, and in an alloy it also counts how the atoms share the space.", "Our own script averages the atoms' charges, and gives any maximum of the density on a bond between two like atoms of a non-metal or metalloid to those atoms.", "The remaining notes are on the crystal's structure and ground state.", "The gap in r²SCAN+rVV10 is typically 20 to 30% too narrow, by our tests."], "structure": {"cell": {"a": 7.489, "b": 12.443, "c": 6.373, "beta": 107.95}, "sites": [["Cs", "4e", 0.2444, 0.0829, 0.2112], ["Ga", "4e", 0.3136, 0.7278, 0.3623], ["S", "4e", 0.0554, 0.6733, 0.8678], ["S", "4e", 0.1977, 0.5818, 0.1453], ["S", "4e", 0.4882, 0.6724, 0.6992]], "relaxed_in": "r²SCAN+rVV10", "starting_structure": "a calculated one from the Materials Project"}, "values": {"mean_charges_e": {"Cs": 0.84, "Ga": 1.28, "S": -0.71}, "charges_of_unlike_sites_e": {"S1": -0.55, "S2": -0.56, "S3": -1.02}, "mean_basin_volumes_Å3": {"Cs": 38.3, "Ga": 11.8, "S": 30.4}}, "ground_state": {"method": "r²SCAN+rVV10", "program": "our DFT code", "energy_above_hull_meV_per_atom": 13, "magnetic_order": "none"}, "run_times": {"this_property": ["Our DFT code, r²SCAN+rVV10 single point with Bader charges (20 atoms, 90 k-points): 21 s on 16 vCPUs (AMD EPYC)."]}}